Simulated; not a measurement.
{"formula": "C12H12Br2N2Zn", "space_group": "P-1", "property": "effective masses", "method": {"name": "r²SCAN+rVV10 without spin–orbit coupling or phonons, as the bare bands' conductivity masses, averaged over each edge's carriers at 300 K", "program": "The DFT code and BoltzTraP2 26.3.1"}, "notes": ["A carrier's mass is the harmonic mean over directions.", "The distance to the next band is the least at one k-point, among the states within 0.1 eV of the edge.", "A density-of-states mass gives the effective density of states at 300 K, and can lie under the conductivity mass where a band isn't parabolic.", "Values are capped at 50 mₑ. A heavier mass is only rough, and the interpolation's noise can make it far too light.", "Coordinates of k are in the reciprocal axes of the conventional cell.", "The remaining notes are on the crystal's structure and ground state.", "The gap in r²SCAN+rVV10 is typically 20 to 30% too narrow, by our tests."], "caution": "Some of these results are doubtful; see the notes after them.", "values": {"electron_mass_mₑ": 6.7, "electron_masses_by_direction_mₑ": {"at 17° from [111]": 4.2, "at 28° from a": 6.8, "at 17° from [1−11]": 15}, "electron_density_of_states_mass_mₑ": 5.1, "effective_density_of_conduction_states_at_300_K_per_cm3": 2.9e+20, "conduction_bottom_at": "zone-boundary point k = (0, 0.5, −0.5)", "distance_to_the_next_conduction_band_eV": 0.01, "hole_mass_mₑ": 22, "hole_masses_by_direction_mₑ": {"at 8° from [101]": 11, "at 10° from b": 35, "at 27° from a": "over 50"}, "hole_density_of_states_mass_mₑ": 14, "effective_density_of_valence_states_at_300_K_per_cm3": 1.4e+21, "valence_top_at": "zone-boundary point k = (0, 0.5, 0)", "distance_to_the_next_valence_band_eV": 0.01}, "structure": {"cell": {"a": 5.506, "b": 8.812, "c": 13.839, "alpha": 89.63, "beta": 97.52, "gamma": 94.5}, "sites": [["N", "2i", 0.1389, 0.3176, 0.1668], ["N", "2i", 0.2352, 0.6161, 0.3183], ["H", "2i", -0.0036, 0.461, 0.3784], ["H", "2i", -0.0004, 0.79, 0.7172], ["H", "2i", 0.0643, 0.7341, 0.0705], ["H", "2i", 0.1406, 0.9425, 0.5937], ["H", "2i", 0.2089, 0.3442, 0.5414], ["H", "2i", 0.251, 0.4148, 0.0421], ["H", "2i", 0.2607, 0.079, 0.5155], ["H", "2i", 0.2761, 0.9961, 0.3421], ["H", "2i", 0.3242, 0.9475, 0.8183], ["H", "2i", 0.3183, 0.0049, 0.0747], ["H", "2i", 0.4576, 0.7853, 0.2638], ["H", "2i", 0.5183, 0.8614, 0.068], ["Zn", "2i", 0.3924, 0.4498, 0.2549], ["C", "2i", 0.0199, 0.7818, 0.796], ["C", "2i", 0.0161, 0.8432, 0.4069], ["C", "2i", 0.0611, 0.3098, 0.5836], ["C", "2i", 0.053, 0.5808, 0.3717], ["C", "2i", 0.0566, 0.7511, 0.9925], ["C", "2i", 0.0921, 0.034, 0.5427], ["C", "2i", 0.1195, 0.3329, 0.0695], ["C", "2i", 0.2015, 0.8699, 0.8536], ["C", "2i", 0.2061, 0.8788, 0.3508], ["C", "2i", 0.2231, 0.8557, 0.9547], ["C", "2i", 0.3096, 0.7633, 0.3079], ["C", "2i", 0.4141, 0.9444, 0.0238], ["Br", "2i", 0.3413, 0.4258, 0.8462], ["Br", "2i", 0.4722, 0.7116, 0.614]], "relaxed_in": "r²SCAN+rVV10", "starting_structure": "a measured one from the Crystallography Open Database"}, "ground_state": {"method": "r²SCAN+rVV10", "program": "dft", "energy_above_hull_meV_per_atom": 161, "magnetic_order": "none"}, "notes_on_the_results": {"notes": ["Holes, whose edge lies at the zone-boundary point k = (0, 0.5, 0): 11.2 mₑ at 8° from [101], 35.2 at 10° from b and 58 at 27° from a, with a harmonic mean of 22.2. Their density-of-states mass, with all bands and valleys, is 14.4 mₑ. At the edge's own wavevector, the next band lies 0.11 eV lower. Among the states within 0.1 eV of the edge, that vertical distance falls to about 0.01 eV."], "on_the_method": {"known_error": "We have no test on bands as narrow as its electrons' and holes', whose masses depend strongly on the functional, and whose real carriers often hop as small polarons."}}, "run_times": {"this_property": ["r²SCAN+rVV10 single point with band energies, 5 runs (58 atoms, 16 k-points): from 25 s (bands at 50 k-points) to 82 s (bands at 320 k-points) on 16 vCPUs (AMD EPYC), summing to 4.5 min.", "BoltzTraP2, band interpolation and Boltzmann transport (58 atoms, 12 bands, 389 irreducible k-points): 5 s on 4 vCPUs (AMD EPYC).", "Together these used 73 vCPU-minutes."]}}